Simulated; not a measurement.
{"formula": "Rb2VSe2S", "space_group": "C2/m", "property": "band gap", "method": {"name": "HSE06, without phonons or spin–orbit coupling, but for the values that name the coupling", "program": "dft", "known_error": "We have no test on such crystals, and in our tests on other compounds of early transition metals HSE06 was usually wider than the measured gap, mostly an edge of absorption, by 0.4 to 1.0 eV."}, "notes": ["HSE06's band edges were sought on its k-mesh, at points where the ground state's bands lie at or near their edges, and where its own levels pointed to a narrower gap. So a place that symmetry doesn't fix is usually taken from those bands, and is only rough.", "Coordinates of k are in the reciprocal axes of the conventional cell."], "structure": {"cell": {"a": 13.626, "b": 7.042, "c": 9.842, "beta": 126.2}, "sites": [["Rb", "4i", 0.0835, 0, 0.3522], ["Rb", "4i", 0.2878, 0, 0.1796], ["V", "4i", 0.3971, 0, 0.839], ["Se", "4i", 0.2057, 0, 0.7724], ["Se", "4i", 0.3974, 0, 0.6082], ["S", "4g", 0, 0.2498, 0]], "relaxed_in": "r²SCAN+rVV10", "starting_structure": "a calculated one from the Open Quantum Materials Database"}, "values": {"band_gap_eV": 2.0, "gap_type": "indirect", "valence_top_at": "zone-boundary point k = (0.5, 0.5, −0.5)", "conduction_bottom_at": "Γ", "least_direct_gap_eV": 2.16, "least_direct_gap_at": "near k = (0.02, 0.44, −0.01)", "band_gap_with_spin_orbit_eV": 2.0}, "ground_state": {"method": "r²SCAN+rVV10", "program": "dft", "energy_above_hull_meV_per_atom": 5, "band_gap_eV": 0.85, "magnetic_order": "none"}, "notes_on_the_results": {"notes": ["Spin–orbit coupling doesn't change the gap in r²SCAN on this structure, and so is taken not to change HSE06's.", "The remaining notes are on the crystal's structure and ground state.", "The crystal's relaxation began in space group P-1 with 12 atoms in the primitive cell, and ended within 0.03 Å of the higher symmetry of space group C2/m."]}, "run_times": {"this_property": ["HSE06 single point with band energies (12 atoms, 48 k-points, bands at 6 k-points): 14 s on 32 vCPUs (AMD EPYC).", "r²SCAN single point (12 atoms, 36 k-points): 13 s on 4 vCPUs (Intel Xeon).", "r²SCAN single point (12 atoms, 120 k-points): 8 s on 16 vCPUs (AMD EPYC).", "r²SCAN single point with band energies, 3 runs (12 atoms, 80 k-points): from 9 s (bands at 202 k-points) to 14 s (bands at 15 k-points) on 16 vCPUs, summing to 32 s.", "r²SCAN+SOC single point with band energies (12 atoms, 48 k-points, with a search for the band edges over many further k-points): 15 s on 16 vCPUs (AMD EPYC).", "Together these used 23 vCPU-minutes.", "Of these, the runs added for a study of the band edges with spin–orbit coupling (methods run: r²SCAN, r²SCAN+SOC) used 16 vCPU-minutes.", "A calculation may also rest on runs that weren't added for it."]}}